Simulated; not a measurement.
{"formula": "VP4", "space_group": "C2/c", "property": "lattice thermal conductivity", "of": {"temperature_K": 300}, "method": {"name": "the phonons' Boltzmann equation with three-phonon, four-phonon and isotope scattering but none by spins, and wave-like tunnelling between branches, on forces from r²SCAN", "program": "The DFT code, phono3py 4.13 and FourPhonon 1.3, with our own scripts for the force constants", "known_error": "In our test of r²SCAN near 300 K on 44 crystals that are bonded in three dimensions, it lay typically 13% above single crystals' measured values and 50% above polycrystals', and one in ten was off by a factor of 2. None of those was a metal or a magnet, or held hydrogen."}, "notes": ["The conductivity is a mean over directions, for the perfect lattice as it is at 0 K, whether or not that survives to this temperature.", "The force constants were fitted to the forces in 70 randomly displaced supercells, with Born charges found by perturbation theory with PBEsol+U, on the crystal as relaxed in that, with a U of 2.4 eV on V.", "The forces are those of the antiferromagnetic state that was calculated, at 0 K. Heat that the spins carry is left out, and so is their scattering of phonons. That scattering would lower the lattice's part, above all where the spins are disordered. In our test at 300 K, MnF₂, MnO and MnTe, and NiO and Fe₂O₃ with a U, came out at 0.7 to 1.4 times their measured conductivities, but Cr₂O₃ at 3.4 times.", "The strongest bonds set the cubic forces' share, which says little of a loosely held atom.", "The carriers' medians are weighted by the heat that each mode carries, and that of the free path needn't be the product of the other two. These medians follow whichever modes still carry the heat, so more scattering can raise them.", "The carriers' speed along a direction is only its part that way, and the figures that name no direction are of the mean.", "Branches are counted from the lowest at each wavevector.", "The phonons' mesh has 990 wavevectors, and a listed mode's share of the heat is that of all its equivalent wavevectors together. The modes nearest Γ also stand for the longer waves that the mesh misses, so their shares, and those of the lowest frequencies, depend on the mesh.", "Tunnelling between branches is in the conductivity, and is left out of the shares of the heat and of the medians.", "The grains' walls are taken to scatter every phonon. The values by axis within one grain have the bulk crystal's tunnelling.", "An element's sites are numbered in the order in which the structure lists them.", "The heat capacity and the diffusivity too are the vibrations' alone.", "Wavevectors q are in the reciprocal axes of the conventional cell. After ≡ comes the shortest equivalent one.", "The remaining notes are on the crystal's structure and ground state.", "r²SCAN can choose the wrong magnetic order, or give one to a crystal that really has none."], "caution": "The crystal's structure or ground state is in some doubt; see the notes after the results.", "structure": {"cell": {"a": 5.308, "b": 11.088, "c": 6.072, "beta": 112.01}, "sites": [["V", "4e", 0, 0.0678, 0.25], ["P", "8f", 0.2227, 0.4112, 0.3228], ["P", "8f", 0.223, 0.2705, 0.8135]], "relaxed_in": "r²SCAN", "starting_structure": "a measured one from the Crystallography Open Database"}, "values": {"conductivity_W_per_m_K": 26, "conductivity_by_axis_W_per_m_K": {"a": 35, "b": 17, "c": 23}, "principal_conductivities_W_per_m_K": [17, 23, 38], "isotopically_pure_conductivity_W_per_m_K": 26, "conductivity_in_100_nm_grains_W_per_m_K": 14, "conductivity_by_axis_within_one_100_nm_grain_W_per_m_K": {"a": 19, "b": 9.0, "c": 13}, "frequency_below_which_heat_is_carried_in_100_nm_grains_cm-1": {"50%": 134, "90%": 265}, "percent_of_heat_by_the_lowest_three_branches_in_100_nm_grains": 57, "lattice_thermal_diffusivity_mm2_per_s": 13, "isochoric_heat_capacity_MJ_per_m3_K": 2.07, "heat_carriers": {"median_free_path_nm": 69, "median_speed_km_per_s": 4.1, "median_lifetime_ps": 16, "percent_of_heat_capacity_that_carries_half_the_heat": 2.1}, "heat_carriers_along_the_best_direction": {"median_speed_km_per_s": 3.4, "median_lifetime_ps": 17, "percent_of_heat_capacity_that_carries_half_the_heat": 1.3}, "heat_carriers_along_the_worst_direction": {"median_speed_km_per_s": 3.1, "median_lifetime_ps": 20, "percent_of_heat_capacity_that_carries_half_the_heat": 0.56}, "frequency_below_which_heat_is_carried_cm-1": {"50%": 101, "90%": 226}, "percent_of_heat_by_frequency_cm-1": {"0 to 50": 18, "50 to 100": 31, "100 to 150": 23, "150 to 200": 11, "200 to 250": 9, "250 to 300": 5, "over 300": 2}, "percent_of_heat_by_branch": {"1": 23, "2": 27, "3": 21, "4": 4, "5": 3, "6": 3, "7 to 30": 18}, "modes_that_carry_the_most_heat": [{"branch": 2, "at": "q = (1/11, 1/5, −1/9)", "equivalent_wavevectors": 4, "frequency_cm-1": 39, "speed_km_per_s": 4.1, "lifetime_ps": 220, "percent_of_heat": 2.4}, {"branch": 3, "at": "q = (1/11, 0, 0)", "equivalent_wavevectors": 2, "frequency_cm-1": 52, "speed_km_per_s": 8.3, "lifetime_ps": 84, "percent_of_heat": 2.1}, {"branch": 3, "at": "q = (1/11, 0, −1/9)", "equivalent_wavevectors": 2, "frequency_cm-1": 47, "speed_km_per_s": 7.4, "lifetime_ps": 84, "percent_of_heat": 1.7}, {"branch": 2, "at": "q = (1/11, 1/5, 0)", "equivalent_wavevectors": 4, "frequency_cm-1": 42, "speed_km_per_s": 4.9, "lifetime_ps": 110, "percent_of_heat": 1.7}, {"branch": 3, "at": "q = (0, 1/5, 0)", "equivalent_wavevectors": 2, "frequency_cm-1": 44, "speed_km_per_s": 7.2, "lifetime_ps": 79, "percent_of_heat": 1.5}, {"branch": 3, "at": "q = (0, 1/5, 1/9)", "equivalent_wavevectors": 4, "frequency_cm-1": 54, "speed_km_per_s": 7.0, "lifetime_ps": 37, "percent_of_heat": 1.2}, {"branch": 3, "at": "q = (1/11, 1/5, 0)", "equivalent_wavevectors": 4, "frequency_cm-1": 71, "speed_km_per_s": 8.1, "lifetime_ps": 26, "percent_of_heat": 1.1}, {"branch": 2, "at": "q = (0, 1/5, 1/9)", "equivalent_wavevectors": 4, "frequency_cm-1": 46, "speed_km_per_s": 6.0, "lifetime_ps": 44, "percent_of_heat": 1.0}], "heat_capacity_weighted_anharmonic_linewidth_percent_of_frequency": 0.4, "cubic_forces_at_classical_thermal_displacements_percent_of_harmonic": 15, "four_phonon_percent_of_heat_carrying_phonons_scattering": 4, "tunnelling_percent_of_conductivity": 1}, "ground_state": {"method": "r²SCAN", "program": "dft", "energy_above_hull_meV_per_atom": 0, "magnetic_order": "antiferromagnetic"}, "notes_on_the_results": {"notes": ["The direction of the lowest principal value lies along b.", "The conductivity would be 5% higher without four-phonon scattering, and 3% lower in the relaxation-time approximation.", "Our own correction for the longest sound waves, which phono3py's mesh samples poorly, gives 9% of the conductivity.", "By the fitted force constants, the lowest optical mode at Γ is 146 cm⁻¹, moving the atoms mostly along b, with 73% of its kinetic energy on P (37% on P1 and 36% on P2) and 27% on V; and the lowest mode of the waves that double the cell, at the zone-boundary point q = (1, 0, 0) ≡ (0, 1, 0), is 33 cm⁻¹, moving the atoms mostly along c, with 64% of its kinetic energy on P (41% on P2 and 23% on P1) and 36% on V. Under 40 cm⁻¹ the fit can be off by tens of cm⁻¹, and can hide a weak instability.", "A separate calculation of its harmonic spectrum, by frozen waves, found no imaginary mode at its own wavevectors.", "The remaining notes are on the crystal's structure and ground state.", "Calculated moments can open a gap as narrow as this crystal's in one that is really a metal, as r²SCAN's do in TaSe₂, though a real gap may also be wider."]}, "run_times": {"this_property": ["Drawing of randomly displaced supercells: 2 s on 4 vCPUs (Intel Xeon).", "r²SCAN single point, 74 runs (spin-polarised): from 32 s (60 atoms, 16 k-points) to 5.1 min (100 atoms, 48 k-points) on 16 vCPUs, summing to 1.7 h.", "PBEsol+U single point (20 atoms, 24 k-points, spin-polarised): 12 s on 4 vCPUs (AMD EPYC).", "PBEsol+U single point, 2 runs (20 atoms, spin-polarised): 10 s (126 k-points) and 14 s (128 k-points) on 16 vCPUs (AMD EPYC).", "PBEsol+U relaxation (20 atoms, 60 k-points, spin-polarised, 6 steps): 14 s on 16 vCPUs (AMD EPYC).", "PBEsol+U single point with band energies, 3 runs (20 atoms, 126 k-points, spin-polarised): from 10 s (bands at 36 k-points) to 32 s (bands at 147 k-points) on 16 vCPUs (AMD EPYC), summing to 53 s.", "PBEsol+U DFPT permittivity and Born charges with their ground state (20 atoms, 126 k-points, 864-point k-mesh for the field's response in a reduced basis, spin-polarised): 13 min on 32 vCPUs (Intel Xeon).", "phono3py and FourPhonon, phonon Boltzmann transport with three-phonon scattering and randomly sampled four-phonon processes, after a fit of force constants to given forces (10 atoms, 990 three-phonon q-points): 8.4 min on 16 vCPUs (AMD EPYC).", "Together these used 38 vCPU-hours."]}}